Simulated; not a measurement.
{"series": "the step the O vacancy + H₂ → 2 H on its cations, at the O vacancy of amorphous InGaZnO₄ in a stack of amorphous HfO₂ on amorphous InGaZnO₄, by its depth at interface 2, amorphous InGaZnO₄ over amorphous HfO₂", "what_changes": "its depth, and with it the local bonds and strain, which differ from site to site", "about": "These values are gathered from the members' own records, and the series may have further members that aren't given here. A pair of members is compared in the methods that have both. The methods disagree on it if two put it in opposite orders, each by more than any stated margin, and it's otherwise too close to tell if one is within that margin. Signs are counted likewise. A percentage is null where the mean size is within the margin. Agreement between methods doesn't show that they're right.", "quantities": [{"quantity": "the barrier from the start, in eV", "methods_and_checks": ["Plane-wave PAW DFT, with waves that fade out about a cutoff of 510 eV and end at 561, the one k-point (¼, ¼, ¼) and 0.01 eV of Gaussian smearing. A learned potential proposed each route, and r²SCAN and HSE06 each relaxed its ends and its elastic band, unless a member's note says otherwise. The other hybrids are single points on HSE06's path, and the other functionals on r²SCAN's. Each member has its own lowest route, so the partner atoms can differ, as well as what the series changes. A route has a start and an end. Each is this route's own local minimum, with the reactants or the products side by side, and their lowest form can lie well under it. A site alone was relaxed once from the clean stack's structure, with no search for lower forms. Against 10 measured activation energies of H₂'s reaction with dangling bonds and of the H's loss, with zero-point terms, HSE06 was 0.35 eV off on average (16% of their size). That missed our marks, but beat predicting no change between like cases. The others' mean misses were: HISS 0.36 eV (17%), r²SCAN 0.39 eV (18%). At the Si and Ge of a channel, its barriers counted from H₂ in the gas were on average 0.33 eV too low (21%), and its energies to free an H atom 0.48 eV too high (18%). Some of the measured barriers count from H₂ dissolved in the oxide, which could move that first error by 0.1 eV (6%) either way. Those are all in Si, SiGe, SiC or SiO₂, and no other material's, passivant's or step's energy was checked."], "members": [{"member": "at a depth of -0.5 Å (O238, which was bonded to two Hf, one In and one Zn)", "note": "In HSE06 and r²SCAN the start's H₂ is stretched, so it is bound to the site and not free. In r²SCAN the start lies under 0.03 eV below the top, and so is hardly a minimum. In r²SCAN another route's start, with the reactants placed otherwise, lies 0.23 eV under this one's, so the barrier from there is that much higher. The two paths differ in whether Zn46–H261 changes, so some of the functionals' spread may come from that.", "HSE06": 0.07, "HISS": 0.08, "r²SCAN": 0.02, "r²SCAN+rVV10": 0.03, "RPBE": 0.07}, {"member": "at a depth of 2.0 Å (O133, which was bonded to two Ga, one In and one Zn)", "note": "The two paths differ in whether Ga1–O93, In32–O70 and In38–H261 change, so some of the functionals' spread may come from that.", "HSE06": 0.89, "HISS": 0.99, "r²SCAN": 0.78, "r²SCAN+rVV10": 0.79, "RPBE": 0.89}, {"member": "at a depth of 2.6 Å (O102, which was bonded to two In, one Ga and one Zn)", "note": "The two paths differ in whether Ga10–O107 changes, so some of the functionals' spread may come from that.", "HSE06": 0.58, "HISS": 0.62, "r²SCAN": 0.51, "r²SCAN+rVV10": 0.51, "RPBE": 0.58}, {"member": "at a depth of 6.7 Å (O122, which was bonded to two Ga and one Zn)", "note": "In HSE06 and r²SCAN an atom over 5 Å away moves by over 0.4 Å between the ends, so the energies may include a change in the stack itself. In r²SCAN another route's start, with the reactants placed otherwise, lies 0.17 eV under this one's, so the barrier from there is that much higher. In r²SCAN another route's end, with the products placed otherwise, lies 0.05 eV under this one's, so the barrier from there is that much higher. The two paths differ in whether Ga8–O211 changes, so some of the functionals' spread may come from that.", "HSE06": 0.78, "HISS": 0.72, "r²SCAN": 0.75, "r²SCAN+rVV10": 0.76, "RPBE": 0.64}], "agreement": {"margin": 0.05, "all methods": {"on_each_member's_sign": {"agree": 3, "disagree": 0, "too_close_to_tell": 1}, "on_each_pair's_order": {"agree": 5, "disagree": 0, "too_close_to_tell": 1}}, "HISS against HSE06": {"on_each_member's_sign": {"agree": 4, "disagree": 0}, "on_each_pair's_order": {"agree": 6, "disagree": 0}, "mean_difference": 0.0225, "mean_absolute_difference_as_percent_of_the_mean_size": 9.1, "mean_absolute_difference_in_changes_between_members_as_percent_of_their_mean_size": 19.2}, "r²SCAN against HSE06": {"on_each_member's_sign": {"agree": 3, "disagree": 0, "too_close_to_tell": 1}, "on_each_pair's_order": {"agree": 5, "disagree": 0, "too_close_to_tell": 1}, "mean_difference": -0.065, "mean_absolute_difference_as_percent_of_the_mean_size": 11.2, "mean_absolute_difference_in_changes_between_members_as_percent_of_their_mean_size": 9.8}, "r²SCAN+rVV10 against HSE06": {"on_each_member's_sign": {"agree": 3, "disagree": 0, "too_close_to_tell": 1}, "on_each_pair's_order": {"agree": 5, "disagree": 0, "too_close_to_tell": 1}, "mean_difference": -0.0575, "mean_absolute_difference_as_percent_of_the_mean_size": 9.9, "mean_absolute_difference_in_changes_between_members_as_percent_of_their_mean_size": 10.2}, "RPBE against HSE06": {"on_each_member's_sign": {"agree": 4, "disagree": 0}, "on_each_pair's_order": {"agree": 6, "disagree": 0}, "mean_difference": -0.035, "mean_absolute_difference_as_percent_of_the_mean_size": 6.0, "mean_absolute_difference_in_changes_between_members_as_percent_of_their_mean_size": 15.8}}}, {"quantity": "the reverse barrier, in eV", "methods_and_checks": ["Plane-wave PAW DFT, with waves that fade out about a cutoff of 510 eV and end at 561, the one k-point (¼, ¼, ¼) and 0.01 eV of Gaussian smearing. A learned potential proposed each route, and r²SCAN and HSE06 each relaxed its ends and its elastic band, unless a member's note says otherwise. The other hybrids are single points on HSE06's path, and the other functionals on r²SCAN's. Each member has its own lowest route, so the partner atoms can differ, as well as what the series changes. A route has a start and an end. Each is this route's own local minimum, with the reactants or the products side by side, and their lowest form can lie well under it. A site alone was relaxed once from the clean stack's structure, with no search for lower forms. Against 10 measured activation energies of H₂'s reaction with dangling bonds and of the H's loss, with zero-point terms, HSE06 was 0.35 eV off on average (16% of their size). That missed our marks, but beat predicting no change between like cases. The others' mean misses were: HISS 0.36 eV (17%), r²SCAN 0.39 eV (18%). At the Si and Ge of a channel, its barriers counted from H₂ in the gas were on average 0.33 eV too low (21%), and its energies to free an H atom 0.48 eV too high (18%). Some of the measured barriers count from H₂ dissolved in the oxide, which could move that first error by 0.1 eV (6%) either way. Those are all in Si, SiGe, SiC or SiO₂, and no other material's, passivant's or step's energy was checked."], "members": [{"member": "at a depth of -0.5 Å (O238, which was bonded to two Hf, one In and one Zn)", "note": "In HSE06 and r²SCAN the start's H₂ is stretched, so it is bound to the site and not free. In r²SCAN the start lies under 0.03 eV below the top, and so is hardly a minimum. In r²SCAN another route's start, with the reactants placed otherwise, lies 0.23 eV under this one's, so the barrier from there is that much higher. The two paths differ in whether Zn46–H261 changes, so some of the functionals' spread may come from that.", "HSE06": 0.71, "HISS": 0.94, "r²SCAN": 0.63, "r²SCAN+rVV10": 0.61, "RPBE": 0.39}, {"member": "at a depth of 2.0 Å (O133, which was bonded to two Ga, one In and one Zn)", "note": "The two paths differ in whether Ga1–O93, In32–O70 and In38–H261 change, so some of the functionals' spread may come from that.", "HSE06": 1.14, "HISS": 1.29, "r²SCAN": 1.09, "r²SCAN+rVV10": 1.08, "RPBE": 0.94}, {"member": "at a depth of 2.6 Å (O102, which was bonded to two In, one Ga and one Zn)", "note": "The two paths differ in whether Ga10–O107 changes, so some of the functionals' spread may come from that.", "HSE06": 1.13, "RPBE": 0.73}, {"member": "at a depth of 6.7 Å (O122, which was bonded to two Ga and one Zn)", "note": "In HSE06 and r²SCAN an atom over 5 Å away moves by over 0.4 Å between the ends, so the energies may include a change in the stack itself. In r²SCAN another route's start, with the reactants placed otherwise, lies 0.17 eV under this one's, so the barrier from there is that much higher. In r²SCAN another route's end, with the products placed otherwise, lies 0.05 eV under this one's, so the barrier from there is that much higher. The two paths differ in whether Ga8–O211 changes, so some of the functionals' spread may come from that.", "HSE06": 1.05, "HISS": 1.13, "r²SCAN": 1.13, "r²SCAN+rVV10": 1.12, "RPBE": 0.89}]}, {"quantity": "the reaction energy, in eV", "methods_and_checks": ["Plane-wave PAW DFT, with waves that fade out about a cutoff of 510 eV and end at 561, the one k-point (¼, ¼, ¼) and 0.01 eV of Gaussian smearing. A learned potential proposed each route, and r²SCAN and HSE06 each relaxed its ends and its elastic band, unless a member's note says otherwise. The other hybrids are single points on HSE06's path, and the other functionals on r²SCAN's. Each member has its own lowest route, so the partner atoms can differ, as well as what the series changes. A route has a start and an end. Each is this route's own local minimum, with the reactants or the products side by side, and their lowest form can lie well under it. A site alone was relaxed once from the clean stack's structure, with no search for lower forms. Against 10 measured activation energies of H₂'s reaction with dangling bonds and of the H's loss, with zero-point terms, HSE06 was 0.35 eV off on average (16% of their size). That missed our marks, but beat predicting no change between like cases. The others' mean misses were: HISS 0.36 eV (17%), r²SCAN 0.39 eV (18%). At the Si and Ge of a channel, its barriers counted from H₂ in the gas were on average 0.33 eV too low (21%), and its energies to free an H atom 0.48 eV too high (18%). Some of the measured barriers count from H₂ dissolved in the oxide, which could move that first error by 0.1 eV (6%) either way. Those are all in Si, SiGe, SiC or SiO₂, and no other material's, passivant's or step's energy was checked."], "members": [{"member": "at a depth of -0.5 Å (O238, which was bonded to two Hf, one In and one Zn)", "note": "In HSE06 and r²SCAN the start's H₂ is stretched, so it is bound to the site and not free. In r²SCAN the start lies under 0.03 eV below the top, and so is hardly a minimum. In r²SCAN another route's start, with the reactants placed otherwise, lies 0.23 eV under this one's, so the barrier from there is that much higher. The two paths differ in whether Zn46–H261 changes, so some of the functionals' spread may come from that.", "HSE06": -0.64, "HISS": -0.86, "r²SCAN": -0.6, "r²SCAN+rVV10": -0.58, "RPBE": -0.32}, {"member": "at a depth of 2.0 Å (O133, which was bonded to two Ga, one In and one Zn)", "note": "The two paths differ in whether Ga1–O93, In32–O70 and In38–H261 change, so some of the functionals' spread may come from that.", "HSE06": -0.25, "HISS": -0.3, "r²SCAN": -0.31, "r²SCAN+rVV10": -0.29, "RPBE": -0.05}, {"member": "at a depth of 2.6 Å (O102, which was bonded to two In, one Ga and one Zn)", "note": "The two paths differ in whether Ga10–O107 changes, so some of the functionals' spread may come from that.", "HSE06": -0.55, "HISS": -0.74, "r²SCAN": -0.57, "r²SCAN+rVV10": -0.55, "RPBE": -0.15}, {"member": "at a depth of 6.7 Å (O122, which was bonded to two Ga and one Zn)", "note": "In HSE06 and r²SCAN an atom over 5 Å away moves by over 0.4 Å between the ends, so the energies may include a change in the stack itself. In r²SCAN another route's start, with the reactants placed otherwise, lies 0.17 eV under this one's, so the barrier from there is that much higher. In r²SCAN another route's end, with the products placed otherwise, lies 0.05 eV under this one's, so the barrier from there is that much higher. The two paths differ in whether Ga8–O211 changes, so some of the functionals' spread may come from that.", "HSE06": -0.27, "HISS": -0.41, "r²SCAN": -0.38, "r²SCAN+rVV10": -0.36, "RPBE": -0.26}], "agreement": {"margin": 0.05, "all methods": {"on_each_member's_sign": {"agree": 3, "disagree": 0, "too_close_to_tell": 1}, "on_each_pair's_order": {"agree": 3, "disagree": 1, "too_close_to_tell": 2}}, "HISS against HSE06": {"on_each_member's_sign": {"agree": 4, "disagree": 0}, "on_each_pair's_order": {"agree": 5, "disagree": 0, "too_close_to_tell": 1}, "mean_difference": -0.15, "mean_absolute_difference_as_percent_of_the_mean_size": 35.1, "mean_absolute_difference_in_changes_between_members_as_percent_of_their_mean_size": 38.6}, "r²SCAN against HSE06": {"on_each_member's_sign": {"agree": 4, "disagree": 0}, "on_each_pair's_order": {"agree": 4, "disagree": 0, "too_close_to_tell": 2}, "mean_difference": -0.0375, "mean_absolute_difference_as_percent_of_the_mean_size": 13.5, "mean_absolute_difference_in_changes_between_members_as_percent_of_their_mean_size": 33.8}, "r²SCAN+rVV10 against HSE06": {"on_each_member's_sign": {"agree": 4, "disagree": 0}, "on_each_pair's_order": {"agree": 4, "disagree": 0, "too_close_to_tell": 2}, "mean_difference": -0.0175, "mean_absolute_difference_as_percent_of_the_mean_size": 11.1, "mean_absolute_difference_in_changes_between_members_as_percent_of_their_mean_size": 33.8}, "RPBE against HSE06": {"on_each_member's_sign": {"agree": 3, "disagree": 0, "too_close_to_tell": 1}, "on_each_pair's_order": {"agree": 4, "disagree": 1, "too_close_to_tell": 1}, "mean_difference": 0.233, "mean_absolute_difference_as_percent_of_the_mean_size": 54.4, "mean_absolute_difference_in_changes_between_members_as_percent_of_their_mean_size": 89.0}}}, {"quantity": "the top's height over the separated reactants, with the site neutral, any molecule in the gas and any carrier at the band edge of amorphous InGaZnO₄, in eV", "methods_and_checks": ["Plane-wave PAW DFT, with waves that fade out about a cutoff of 510 eV and end at 561, the one k-point (¼, ¼, ¼) and 0.01 eV of Gaussian smearing. A learned potential proposed each route, and r²SCAN and HSE06 each relaxed its ends and its elastic band, unless a member's note says otherwise. The other hybrids are single points on HSE06's path, and the other functionals on r²SCAN's. Each member has its own lowest route, so the partner atoms can differ, as well as what the series changes. A route has a start and an end. Each is this route's own local minimum, with the reactants or the products side by side, and their lowest form can lie well under it. A site alone was relaxed once from the clean stack's structure, with no search for lower forms. Against 10 measured activation energies of H₂'s reaction with dangling bonds and of the H's loss, with zero-point terms, HSE06 was 0.35 eV off on average (16% of their size). That missed our marks, but beat predicting no change between like cases. The others' mean misses were: HISS 0.36 eV (17%), r²SCAN 0.39 eV (18%). At the Si and Ge of a channel, its barriers counted from H₂ in the gas were on average 0.33 eV too low (21%), and its energies to free an H atom 0.48 eV too high (18%). Some of the measured barriers count from H₂ dissolved in the oxide, which could move that first error by 0.1 eV (6%) either way. Those are all in Si, SiGe, SiC or SiO₂, and no other material's, passivant's or step's energy was checked."], "members": [{"member": "at a depth of -0.5 Å (O238, which was bonded to two Hf, one In and one Zn)", "note": "In HSE06 and r²SCAN the start's H₂ is stretched, so it is bound to the site and not free. In r²SCAN the start lies under 0.03 eV below the top, and so is hardly a minimum. In r²SCAN another route's start, with the reactants placed otherwise, lies 0.23 eV under this one's, so the barrier from there is that much higher. The two paths differ in whether Zn46–H261 changes, so some of the functionals' spread may come from that."}, {"member": "at a depth of 2.0 Å (O133, which was bonded to two Ga, one In and one Zn)", "note": "The two paths differ in whether Ga1–O93, In32–O70 and In38–H261 change, so some of the functionals' spread may come from that.", "HSE06": 1.6, "HISS": 1.63, "r²SCAN": 1.43, "r²SCAN+rVV10": 1.3, "RPBE": 1.81}, {"member": "at a depth of 2.6 Å (O102, which was bonded to two In, one Ga and one Zn)", "note": "The two paths differ in whether Ga10–O107 changes, so some of the functionals' spread may come from that."}, {"member": "at a depth of 6.7 Å (O122, which was bonded to two Ga and one Zn)", "note": "In HSE06 and r²SCAN an atom over 5 Å away moves by over 0.4 Å between the ends, so the energies may include a change in the stack itself. In r²SCAN another route's start, with the reactants placed otherwise, lies 0.17 eV under this one's, so the barrier from there is that much higher. In r²SCAN another route's end, with the products placed otherwise, lies 0.05 eV under this one's, so the barrier from there is that much higher. The two paths differ in whether Ga8–O211 changes, so some of the functionals' spread may come from that."}]}]}